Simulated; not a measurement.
{"formula": "YMnO3", "space_group": "P6_3cm", "property": "an insulator's band gap by Slater's half-occupation idea, a semilocal stand-in for GW", "method": {"name": "the DFT-1/2 method, starting from the crystal as relaxed in r²SCAN+U (U = 1.7 eV on Mn)", "program": "VASP 6.6.1; Quantum ESPRESSO 7.5 for the free atoms' tabulated potentials", "run_in": "PBEsol-1/2", "in_general": "Ferreira, Marques and Teles's method (2008) adds to PBEsol the change in an atom's potential on losing half an electron, cut off to give the widest gap. It is self-consistent, without spin–orbit coupling. Against Tran and Blaha's measured gaps (2017), ours average 0.3 eV too wide for 32 semiconductors (at worst 1.0), and too narrow for five wide-gap oxides (0.5), seven wide-gap halides (1.0), and copper(I) oxide and halides (0.9). Quantum ESPRESSO's atomic code gives that change in the potential, and VASP the levels. Our own scripts trim the change, add it to the PAW data, choose the shells and radii, and find the band edges.", "caveats": ["The method is poor for magnets. In our tests the gaps of Fe₂O₃, MnO and NiO lay 0.6, 1.6 and 3.3 eV under the measured ones, Cr₂O₃'s wasn't widened, and CoO's and EuO's stayed closed. Both spins have the same correction here, but Doumont, Tran and Blaha (2019) did little better on the first five with one that depends on the spin. It can also err the other way: ferromagnetic GdN got a least direct gap of 1.9 eV, for a measured optical gap of 0.9 (Trodahl et al., 2007).", "Its base functional and its rule for d shells were kept here partly because the alternatives overshot measured gaps further, and this crystal may have been among those compared."]}, "notes": ["The method is poor for magnets. In our tests the gaps of Fe₂O₃, MnO and NiO lay 0.6, 1.6 and 3.3 eV under the measured ones, Cr₂O₃'s wasn't widened, and CoO's and EuO's stayed closed. Both spins have the same correction here, but Doumont, Tran and Blaha (2019) did little better on the first five with one that depends on the spin. It can also err the other way: ferromagnetic GdN got a least direct gap of 1.9 eV, for a measured optical gap of 0.9 (Trodahl et al., 2007)."], "caution": "Some of these results are doubtful; see the notes after them.", "values": {"band_gap_in_PBEsol-1/2_in_eV": 0.92, "excess_of_the_least_direct_gap_over_the_band_gap_in_PBEsol-1/2_in_eV": 0}, "structure": {"cell": {"a": 6.138, "c": 11.446}, "sites": [["Y", "2a", 0, 0, 0], ["Y", "4b", "1/3", "2/3", 0.044], ["Mn", "6c", 0.3338, 0, 0.2753], ["O", "2a", 0, 0, 0.2986], ["O", "4b", "1/3", "2/3", 0.2561], ["O", "6c", 0.3066, 0, 0.1122], ["O", "6c", 0.3596, 0, 0.4383]], "relaxed_in": "r²SCAN+U (U = 1.7 eV on Mn)", "starting_structure": "a measured one from the Crystallography Open Database"}, "notes_on_the_results": {"notes": ["Band gap in PBEsol-1/2, by VASP, on the structure and in the magnetic order that r²SCAN+U gave: 0.92 eV, direct, at Γ. Both edges belong to the majority spin. It began from free atoms with the ground state's moments, so a shell that has a choice of orbitals may have filled others than the ground state's.", "In plain PBEsol, the valence top's projection on the atoms' orbitals is 73% Mn d and 24% O p. O 2p held at least a quarter of the top at a later stage, once another shell had been corrected. Half an electron was taken from each of Mn 3d and O 2p.", "The radii were scanned on a coarser k-mesh, where plain PBEsol gives a gap of 0.52 eV. Each shell was scanned with the other kept shells corrected. With Mn 3d's potential cut off at 2.18, 2.55 and 2.98 Å, the gap is 0.90, 0.92 and 0.90 eV, against 0.72 without it, so 2.53 Å was taken, at the peak of a curve through those. With O 2p's potential cut off at 0.99, 1.16 and 1.36 Å, the gap is 0.88, 0.92 and 0.86 eV, against 0.64 without it, so 1.14 Å was taken, at the peak of a curve through those.", "With the correction, the projection is 78% Mn d and 21% O p at the valence top, and 73% Mn d and 17% O p at the conduction bottom. Both edges have much Mn d in them. The correction lowers all of a shell's orbitals alike, so the method is unreliable for such a gap.", "Band gap in r²SCAN+U itself, by our DFT code in the ground state: 1.30 eV, direct, at Γ.", "Moments within atomic spheres in PBEsol-1/2: Mn 3.14 μB (r²SCAN+U has 3.25)."], "on_the_method": {"caveats": ["Band gap in PBEsol-1/2, by VASP, on the structure and in the magnetic order that r²SCAN+U gave: 0.92 eV, direct, at Γ. Both edges belong to the majority spin. It began from free atoms with the ground state's moments, so a shell that has a choice of orbitals may have filled others than the ground state's.", "With the correction, the projection is 78% Mn d and 21% O p at the valence top, and 73% Mn d and 17% O p at the conduction bottom. Both edges have much Mn d in them. The correction lowers all of a shell's orbitals alike, so the method is unreliable for such a gap.", "Its ground state is ferrimagnetic by opposed spins, unequal in size or number, on sites that are all alike in the starting structure."]}}, "run_times": {"this_calculation": ["VASP, PBEsol-1/2 ground state and band-edge search, with the coarser runs that choose the correction (30 atoms, 32 k-points, spin-polarised): 2.0 h on 16 vCPUs (AMD EPYC)."]}}